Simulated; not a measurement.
{"formula": "Ba2Si3O8", "space_group": "P2_1", "property": "point defect", "of": {"defect": "Ba vacancy", "site": ["Ba", "2a", 0.3568, 0.4554, 0.0329]}, "method": {"name": "r²SCAN supercell at one k-point, searched from several starting structures in PBEsol, corrected for its size, and set against HSE06's band edges", "program": "VASP 6.6.1, with our DFT code for the band edges and the permittivity, and pydefect 0.10.1 for the correction", "known_error": "This sort of defect wasn't checked systematically, but donors' levels deeper than 0.1 eV were 0.4 eV from measured ones on average, and anion vacancies' 0.6 eV; formation energies were 0.5 eV off for Schottky and Frenkel pairs, nearly all in halides, and a like calculation of neutral oxygen vacancies was 0.8 eV off."}, "notes": ["An element's sites are numbered in the order in which the structure lists them.", "The remaining notes are on the crystal's structure and ground state.", "The gap in r²SCAN is typically 20 to 30% too narrow, by our tests."], "caution": "Some of these results are doubtful; see the notes after them.", "structure": {"cell": {"a": 12.47, "b": 4.693, "c": 13.992, "beta": 93.49}, "sites": [["Ba", "2a", 0.0819, 0, 0.1107], ["Ba", "2a", 0.083, 0.9547, 0.6112], ["Ba", "2a", 0.356, 0.4678, 0.5308], ["Ba", "2a", 0.3568, 0.4554, 0.0329], ["Si", "2a", 0.1498, 0.0221, 0.3886], ["Si", "2a", 0.1506, 0.9311, 0.8884], ["Si", "2a", 0.2236, 0.4323, 0.7752], ["Si", "2a", 0.224, 0.5289, 0.2758], ["Si", "2a", 0.4715, 0.5256, 0.812], ["Si", "2a", 0.475, 0.5268, 0.3123], ["O", "2a", 0.0293, 0.9531, 0.4153], ["O", "2a", 0.0309, 0.0097, 0.9152], ["O", "2a", 0.1409, 0.6031, 0.8424], ["O", "2a", 0.1469, 0.356, 0.3475], ["O", "2a", 0.184, 0.8576, 0.2898], ["O", "2a", 0.1898, 0.1003, 0.7923], ["O", "2a", 0.213, 0.4494, 0.1659], ["O", "2a", 0.2135, 0.499, 0.6644], ["O", "2a", 0.2352, 0.9539, 0.9787], ["O", "2a", 0.2347, 0.9815, 0.4778], ["O", "2a", 0.3428, 0.49, 0.8272], ["O", "2a", 0.3457, 0.4971, 0.3253], ["O", "2a", 0.4649, 0.9468, 0.5886], ["O", "2a", 0.4657, 0.9443, 0.0901], ["O", "2a", 0.4962, 0.8587, 0.7855], ["O", "2a", 0.4986, 0.3592, 0.7136]], "relaxed_in": "r²SCAN", "starting_structure": "a calculated one from the Materials Project"}, "values": {"stable_charges": null, "transition_levels": null, "formation_energy_with_fermi_level_at_valence_band_top_eV": null, "formation_energy_with_fermi_level_in_mid_gap_eV": null}, "ground_state": {"method": "r²SCAN", "program": "our DFT code", "energy_above_hull_meV_per_atom": 0, "magnetic_order": "none"}, "notes_on_the_results": {"notes": ["Charges from +2 to −2 were calculated, in a supercell of 104 atoms whose images lie 9.4 Å apart. There, at one mean-value k-point, away from Γ, VASP relaxed 150 defect structures with PBEsol, and then, with r²SCAN, the best at each charge that the defect held. A relaxation stops, often at its first step in the second functional, once it is predicted to gain under 4 meV more in the first or 8 meV in the second, and that gain is counted. One that runs out of steps may have up to 50 meV left. The size correction (after Kumagai and Oba) uses a static permittivity of 6.8 to 10.0 by axis. Each of three sites of Ba had its own search through the charges. The numbers here are for the site Ba4, on which the defect costs least in PBEsol at a charge of −2. Of the four sites that Ba has, only three were calculated.", "The band edges are HSE06's, by our DFT code, 6.3 eV apart. Aligned by the mean electrostatic potential, HSE06's valence-band top lies 0.80 eV below r²SCAN's, and its conduction-band bottom 0.31 eV above r²SCAN's, whose gap is 5.17 eV with the supercell's settings. Unless it is said below, a deep level stays put while those edges move, so its depth changes by that edge's shift.", "The defect's levels aren't settled, since at a charge of 0 a run didn't finish or didn't settle.", "The study goes on without counting those runs of the defect, so none of the numbers below is settled. As the Fermi level rises through the gap, the defect's charge goes from 0 to −1, then −2. (0/−1) isn't settled: at a charge of 0, a state that holds its hole may be missing. (−1/−2) lies 2.33 eV above the valence-band top and 3.96 eV below the conduction-band bottom: its hole traps itself on a pair of O that were 2.65 Å apart. That comes from the closed shell's own orbital, counted from the band edge, which avoids the self-interaction that spreads such a carrier. This level moves with that edge, so HSE06's shift is no part of its depth. It isn't known whether the defect can turn positive.", "At a charge of −2, its 8 nearest O (at first 2.66 to 3.08 Å away) move by up to 0.5 Å outwards. At a charge of −1 the defect has the trapped hole. It is shared by two O, which close from 2.65 to 2.41 Å and hold 67% and 28% of its orbital.", "Formation energy, not settled: 1.63 eV with the Fermi level in mid-gap (5.34 eV or less at the valence-band top and −4.65 eV at the conduction-band bottom), under the conditions of growth that favour the defect most, with a chemical potential, counted from the element at 0 K, of −5.92 eV for Ba, in equilibrium with O₂ gas at 1000 K and 1 bar, solid BaSi₂O₅ from the Materials Project and solid BaSiO₃ from the Materials Project. Under the conditions that favour it least, it costs 3.49 eV more. Where the energy is below zero, the defect would form until it had moved the Fermi level.", "At a charge of −1 the defect can capture an electron from the conduction-band bottom, which frees 3.96 eV. Its luminescence isn't settled, since its levels aren't, so these numbers are only for information. The atoms then move, by 4.1 amu^½ Å in mass-weighted distance, and give 1.42 eV to phonons, so the emission peaks at 2.53 eV. Of that relaxation, 0.37 eV is the correction for the cell's size, mostly for the ions' polarisation beyond it. The motion and its forces are only those within the cell. By the forces that set off that motion, the phonons' mean energy is 67 meV, and so the Huang–Rhys factor is 21. That makes the band 0.73 eV wide at half its height in the cold, and 0.78 eV at 300 K. The two states' parabolas cross 1.1 eV up, which is the classical barrier to capture without light. Any error in HSE06's gap passes into these energies.", "At a charge of +2 and 0 at least one starting structure didn't settle, or rearranged the whole cell, and is left out. At a charge of 0 or above, the vacancy's holes can bond the anions around it in many ways. So further starting structures brought those anions together, or moved one towards the empty site. The most promising new structures, if any, were also relaxed in r²SCAN, and count where it finds them clearly lower. A still lower one isn't ruled out.", "The levels on the other sites are only for information, and are from r²SCAN's energies, counted from HSE06's valence-band top. On Ba2 it costs 0.06 eV less in mid-gap, and has (+2/0) not settled; (0/−1) not settled; (−1/−2) at 2.42 eV, though that isn't settled. On Ba1 it costs as much in mid-gap, and has (+1/−1) unsettled at 0.61 eV; (−1/−2) at 2.40 eV, though that isn't settled. On Ba2 the levels aren't settled, since the perfect crystal itself may gain by the distortion that the defect sets off. On Ba1 the levels aren't settled, since at a charge of +2, +1 and −1 a run didn't finish or didn't settle. So a lower state on another site may have been missed.", "These further numbers aren't settled. A state at a charge of +2 isn't counted, since this method can't put a further, loosely held hole on the same footing as the trapped first one. If it is counted, then by r²SCAN's own states, at +2, +1, 0, −1 and −2, without the trapped one, (+2/0) lies 0.10 eV above the valence-band top, and (0/−1) lies 0.62 eV above the valence-band top. A carrier in a wide orbital is counted from its band edge there, and moves with it from r²SCAN to HSE06. The energy of so spread a hole depends on the cell. At its one k-point, the perfect crystal's highest filled level lies 0.02 eV below the valence-band top."]}, "run_times": {"this_property": ["Our DFT code, r²SCAN single point (52 atoms, 12 k-points): 16 s on 16 vCPUs (AMD EPYC).", "Our DFT code, HSE06 single point with band energies (52 atoms, 6 k-points, bands at 6 k-points): 6.8 min on 32 vCPUs (AMD EPYC).", "Our DFT code, r²SCAN single point with band energies (52 atoms, 30 k-points, bands at 4 k-points): 24 s on 16 vCPUs (AMD EPYC).", "Our DFT code, r²SCAN DFPT Γ-point phonons, permittivity and Born charges with their ground state (52 atoms, 12 k-points, further k-points of its own for the field's response): 7.2 min on 16 vCPUs (AMD EPYC).", "pydefect, finite-size charge corrections, 97 runs: 2 to 5 s each on 4 vCPUs, summing to 4.8 min.", "Its runs, timed or not, include those on the perfect crystal, and any on an element, but not those behind its hull of competing phases."]}}